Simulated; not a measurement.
{"formula": "Sr2Au3Al", "space_group": "Pmm2", "property": "plasma frequency and Fermi velocity", "method": {"name": "r²SCAN", "program": "The DFT code and BoltzTraP2 26.3.1", "known_error": "In our tests on 28 metals, its plasma frequencies missed the measured ones by 13% in the median and were mostly too high, most of all in the magnets Fe and FeSn, at 1.7 and 2.6 times the measured."}, "notes": ["BoltzTraP2 interpolated the bands from 584 irreducible k-points. The sums over the Fermi surface are at 300 K, without spin–orbit coupling. The plasma frequency is Drude's, unscreened. All electrons are taken to have one mean free path λ, which isn't calculated. Correlations that make electrons heavier are left out."], "values": {"plasma_frequency_eV": 4.57, "rms_fermi_velocity_1e5_m_per_s": 5.92, "resistivity_times_mean_free_path_1e-16_ohm_m2": 15.8, "lowest_plasma_frequency_eV": 3.73, "highest_plasma_frequency_eV": 5.03, "resistivity_times_mean_free_path_along_best_axis_1e-16_ohm_m2": 13.5, "resistivity_times_mean_free_path_along_worst_axis_1e-16_ohm_m2": 21.0}, "structure": {"cell": {"a": 4.129, "b": 4.564, "c": 8.134}, "sites": [["Sr", "1a", 0, 0, 0], ["Sr", "1b", 0, 0.5, 0.4686], ["Au", "1c", 0.5, 0, 0.3251], ["Au", "1c", 0.5, 0, 0.6708], ["Au", "1d", 0.5, 0.5, 0.1208], ["Al", "1d", 0.5, 0.5, 0.8081]], "relaxed_in": "r²SCAN", "starting_structure": "a calculated one from the Alexandria database"}, "ground_state": {"method": "r²SCAN", "program": "dft", "energy_above_hull_meV_per_atom": 46, "magnetic_order": "none"}, "notes_on_the_results": {"notes": ["The plasma frequency is 5.03 eV along b, 4.84 along c and 3.73 along a, with a root mean square of 4.57. On their own k-mesh, these sums have 0.58 states per eV and atom at the Fermi level.", "The resistivity times λ is 13.5 × 10⁻¹⁶ Ω m² along b, 14.5 along c and 21.0 along a, with a harmonic mean of 15.8."]}, "run_times": {"this_property": ["r²SCAN single point with band energies (6 atoms, 280 k-points, bands at 92 k-points): 27 s on 4 vCPUs (AMD EPYC).", "r²SCAN single point with band energies, 4 runs (6 atoms, 280 k-points): from 11 s (bands at 320 k-points) to 35 s (bands at 584 k-points) on 16 vCPUs, summing to 73 s.", "BoltzTraP2, band interpolation and Boltzmann transport, 3 runs (6 atoms, 5 bands): from 10 s (92 irreducible k-points) to 17 s (584 irreducible k-points) on 4 vCPUs (AMD EPYC), summing to 40 s.", "Together these used 24 vCPU-minutes."]}}